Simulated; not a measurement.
{"formula": "Ho2Mo3Si4", "space_group": "P2_1/c", "property": "orbital make-up of the electronic states", "method": {"name": "r²SCAN, with Löwdin's projections of the states", "program": "our DFT code", "known_error": "In our tests on 61 crystals, our DFT code and VASP agreed within 0.05 eV on a centre and 1 point on a share nine times in ten, but another choice of orbitals often changes a share by 10 to 60% of itself, and typically moves a centre by 0.1 eV, or by 0.3 for an early metal's d and 0.7 for a metal's p."}, "notes": ["Our DFT code projects the states on free atoms' orbitals, made orthogonal by Löwdin's method, and our own script averages over energy, so counts and shares are approximate.", "A shell's centre is the mean energy of the middle 80% of its filled states, over all its element's atoms, and its marks are the means around their 10% and 90% points. Its count includes its share of the bonds, so a formally empty shell has one too.", "Energies are from the Fermi level, and states are counted down to −17 eV. A shell may have gaps between its marks, so its centre is a mean and needn't be a level. Weight in a distant band can pull a mark far out, and the centre too.", "Densities of states are of both spins, and are converged to about 5%, except beside narrow peaks and in dips. Those at the Fermi level are averaged over about 0.1 eV, so beside a steep edge they take in its tail.", "The rest of the states lies in shells that aren't named, such as most elements' outer s, or in no orbital, as between the atoms. Most metals' empty p shells aren't projected on, so their neighbours' counts and shares take in part of that weight.", "The d shell of Ho is wide enough to take in part of the neighbours' states, so its weight in the filled states and at the Fermi level can be too high.", "The remaining notes are on the crystal's structure and ground state.", "A real form can lie above another if it is made at high pressure or temperature. DFT can also misrank two forms, as r²SCAN puts rutile above anatase, and hcp Co above bcc.", "Ho is calculated as trivalent, with its 4f electrons held in the core, so their moment and levels are left out. Its PAW file is pslibrary's, regenerated with an added f projector that was set by agreement with VASP."], "caution": "The crystal's structure or ground state is in some doubt; see the notes after the results.", "values": {"filled_shells": {"Ho 5d": {"electrons_per_atom": 2.4, "centre_eV": -3.05, "lower_mark_eV": -8.0, "upper_mark_eV": -1.0}, "Mo 4d": {"electrons_per_atom": 5.4, "centre_eV": -2.63, "lower_mark_eV": -5.8, "upper_mark_eV": -0.7}, "Si 3p": {"electrons_per_atom": 2.7, "centre_eV": -3.62, "lower_mark_eV": -6.4, "upper_mark_eV": -1.8}}, "states_at_the_fermi_level_per_eV_per_atom": 0.32, "mean_states_per_eV_per_atom_in_ranges_from_the_fermi_level": {"−1.5 to 0 eV": 0.45, "−0.3 to 0 eV": 0.39, "0 to 0.3 eV": 0.46, "0 to 1.5 eV": 0.54}, "shares_at_the_fermi_level_percent": {"Mo 4d": 71, "Ho 5d": 14, "Si 3p": 10, "the rest": 6}, "states_at_the_fermi_level_per_eV_per_atom_of_its_element": {"Ho 5d": 0.2, "Mo 4d": 0.67, "Si 3p": 0.071}}, "structure": {"cell": {"a": 6.826, "b": 6.887, "c": 6.707, "beta": 108.86}, "sites": [["Ho", "4e", 0.3086, 0.1701, 0.4375], ["Mo", "2a", 0, 0, 0], ["Mo", "4e", 0.2506, 0.6629, 0.2514], ["Si", "4e", 0.0048, 0.6312, 0.8723], ["Si", "4e", 0.4104, 0.5445, 0.6321]], "relaxed_in": "r²SCAN", "starting_structure": "a calculated one from the Materials Project"}, "ground_state": {"method": "r²SCAN", "program": "our DFT code", "energy_above_hull_meV_per_atom": 6, "magnetic_order_without_4f_moments": "none"}, "notes_on_the_results": {"notes": ["Within 1.5 eV of the Fermi level the density of states, per eV and atom and averaged over about 0.1 eV, is highest (0.61) at the lower end of that range. Within 1.5 eV of the Fermi level it is lowest (0.22) at −0.60 eV.", "The remaining notes are on the crystal's structure and ground state.", "The crystal lies 6 meV per atom above another structure of this formula, one built by analogy with a form of Lu₂Mo₃Si₄, in space group Pnma."]}, "run_times": {"this_property": ["Our DFT code, r²SCAN single point with density of states (18 atoms, 180 k-points, 1,100-point k-mesh for the density of states): 69 s on 16 vCPUs (AMD EPYC)."]}}